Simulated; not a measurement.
{"formula": "VSe4Br", "space_group": "C2/c", "property": "orbital make-up of the electronic states", "method": {"name": "r²SCAN+rVV10, with Löwdin's projections of the states", "program": "our DFT code", "known_error": "In our tests on 61 crystals, our DFT code and VASP agreed within 0.05 eV on a centre and 1 point on a share nine times in ten, but another choice of orbitals often changes a share by 10 to 60% of itself, and typically moves a centre by 0.1 eV, or by 0.3 for an early metal's d and 0.7 for a metal's p."}, "notes": ["Our DFT code projects the states on free atoms' orbitals, made orthogonal by Löwdin's method, and our own script averages over energy, so counts and shares are approximate.", "A shell's centre is the mean energy of the middle 80% of its filled states, over all its element's atoms, and its marks are the means around their 10% and 90% points. Its count includes its share of the bonds, so a formally empty shell has one too.", "Energies are from the valence-band top, and states are counted down to −17 eV. A shell may have gaps between its marks, so its centre is a mean and needn't be a level. Weight in a distant band can pull a mark far out, and the centre too.", "The shares of the highest filled and the lowest empty state are means over any states that are degenerate with them. Those within 0.3 eV can differ, since a flatter band nearby can outweigh that state.", "The rest of the states lies in shells that aren't named, such as most elements' outer s, or in no orbital, as between the atoms. Most metals' empty p shells aren't projected on, so their neighbours' counts and shares take in part of that weight.", "These states are calculated without spin–orbit coupling, which would split Br 4p and Se 4p."], "caution": "The crystal's structure or ground state is in some doubt; see the notes after the results.", "values": {"filled_shells": {"V 3d": {"electrons_per_atom": 3.9, "centre_eV": -2.0, "lower_mark_eV": null, "upper_mark_eV": -0.4}, "Se 4p": {"electrons_per_atom": 4.1, "centre_eV": -3.15, "lower_mark_eV": null, "upper_mark_eV": -0.8}, "Br 4p": {"electrons_per_atom": 5.4, "centre_eV": -1.49, "lower_mark_eV": -4.0, "upper_mark_eV": -0.6}}, "shares_within_0.3_eV_of_the_valence_band_top_percent": {"Se 4p": 47, "V 3d": 33, "Br 4p": 17, "the rest": 2}, "shares_within_0.3_eV_of_the_conduction_band_bottom_percent": {"Se 4p": 59, "V 3d": 38, "Br 4p": 2, "the rest": 2}, "shares_of_the_highest_filled_state_percent": {"Se 4p": 53, "V 3d": 34, "Br 4p": 11, "the rest": 1}, "shares_of_the_lowest_empty_state_percent": {"Se 4p": 60, "V 3d": 36, "Br 4p": 1, "the rest": 3}}, "structure": {"cell": {"a": 8.211, "b": 12.36, "c": 6.084, "beta": 111.55}, "sites": [["V", "4e", 0, 0.0013, 0.25], ["Se", "8f", 0.0511, 0.1604, 0.5278], ["Se", "8f", 0.2327, 0.0788, 0.1143], ["Br", "4e", 0, 0.4114, 0.25]], "relaxed_in": "r²SCAN+rVV10", "starting_structure": "a calculated one from the Alexandria database"}, "ground_state": {"method": "r²SCAN+rVV10", "program": "our DFT code", "energy_above_hull_meV_per_atom": 70, "magnetic_order": "none"}, "notes_on_the_results": {"notes": ["Part of V 3d lies far down, among the s bands, which pull its lower mark down to −6.3 eV, so that isn't given as a value.", "Part of Se 4p lies far down, among the s bands, which pull its lower mark down to −6.1 eV, so that isn't given as a value.", "The remaining notes are on the crystal's structure and ground state.", "In r²SCAN+rVV10, a gap as narrow as this crystal's is often half the real one, or less."]}, "run_times": {"this_property": ["Our DFT code, r²SCAN+rVV10 single point with density of states (12 atoms, 5×5×5 k-mesh, 810-point k-mesh for the density of states): 61 s on 16 vCPUs (Intel Xeon)."]}}